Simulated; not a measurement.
{"formula": "Sn3P2Se6", "space_group": "P-3", "property": "optical response and colour of a metal", "method": {"name": "r²SCAN+rVV10", "program": "dft", "known_error": "In our tests on 21 metals, its reflectance near 633 nm missed the measured one by 4 percentage points in the median, but by 19 to 28 in copper, TiN and AuAl₂, and in an earlier test by 38 in VN."}, "notes": ["The spectrum is that of independent particles, without local fields or spin–orbit coupling. The free electrons' damping isn't calculated, but taken as 0.1 eV. The transitions between bands are smeared by 0.1 eV, and their lifetimes, which would smooth peaks and dips, are left out.", "A reflectance is a flat surface's at normal incidence, and the colour is that of its mirror reflection in daylight. They and ε are means over polarisations. The film is free-standing and has that mean ε, and the sunlight is AM1.5G. The sphere is far smaller than the wavelength, and a value for a range is a mean over photon energy. The dip is the lowest clear local minimum from 390 to 750 nm, and its place is only rough."], "caution": "Some of these results are doubtful; see the notes after them.", "values": {"unscreened_plasma_energy_of_free_electrons_eV": null, "polarisation_of_plasmon_and_onset": "none, as they are those of the mean ε", "lowest_plasmon_eV": null, "interband_onset_eV": 0.77, "reflectance_percent": {"450 nm": 40, "550 nm": 40, "633 nm": 38, "650 nm": 38}, "permittivity_at_633_nm": {"ε1": 14, "ε2": 9.1}, "dip_in_reflectance": {"wavelength_nm": 660, "reflectance_percent": 38}, "interband_ε2": {"0.5 eV": 0.01, "0.75 eV": 0.67, "1 eV": 6.0, "1.25 eV": 8.1, "1.5 eV": 9.6, "2 eV": 9.5, "3 eV": 15, "5 eV": 9.2}, "colour_CIELAB": {"L*": 69, "a*": 0, "b*": -2, "C*": 2}, "sunlight_absorbed_by_an_opaque_piece_percent": 60, "daylight_through_a_10_nm_film_percent": 35, "width_of_hyperbolic_range_eV": 0.0, "absorption_of_a_small_sphere_in_water_um2_per_um3": {"400 to 700 nm": 7.8, "700 to 1350 nm": 2.8}, "mean_interband_ε2_from_800_to_2500_nm": 5.1}, "structure": {"cell": {"a": 7.235, "c": 6.535}, "sites": [["Sn", "1a", 0, 0, 0], ["Sn", "2d", "1/3", "2/3", 0.3459], ["P", "2d", "1/3", "2/3", 0.8909], ["Se", "6g", 0.0909, 0.3627, 0.7272]], "relaxed_in": "r²SCAN+rVV10", "starting_structure": "a calculated one from the Alexandria database"}, "ground_state": {"method": "r²SCAN+rVV10", "program": "dft", "energy_above_hull_meV_per_atom": 151, "magnetic_order": "none"}, "notes_on_the_results": {"notes": ["In this method it is a semimetal, whose few free carriers depend on how the Fermi level is smeared. Their plasma energy comes out about 0.2 eV (0.2 across c and 0.1 along c), which is too rough to count as a value, and the plasmon gets none either.", "Up to 8 eV, the mean ε₂ of the transitions between bands has a local peak of 16 at 3.6 eV. It first reaches 1 at 0.77 eV.", "At 633 nm, depending on the polarisation, it reflects 40% across c and 34% along c, a contrast of 6 points.", "The absorption of a small sphere of it in water has no strong, clear peak between 0.5 and 5 eV, but rises to 57 μm² per μm³ by 5 eV. The sphere's plasmon needs ε₁ near −3.5 and a small ε₂.", "From 6.68 eV to 7.05 eV, ε₁ is negative for one polarisation and positive for another, and that is the widest of several such stretches. But to count as hyperbolic it has to be larger in size than ε₂ in both, and no such range is 0.05 eV wide. Within that stretch it comes nearest at 6.84 eV, where ε is −2.0 + 5.8i across c and 0.50 + 4.2i along c.", "The remaining notes are on the crystal's structure and ground state.", "The ground state's bands, in r²SCAN+rVV10, touch or overlap only slightly, and that functional can close a real gap."]}, "run_times": {"this_property": ["r²SCAN+rVV10 single point with independent-particle optics (11 atoms, 243 k-points, 156 bands, k·p interpolation between the k-points): 33 s on 16 vCPUs (AMD EPYC)."]}}